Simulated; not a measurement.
{"formula": "Ag2NiVSe4", "space_group": "P-42m", "property": "Bader charges", "method": {"name": "r²SCAN+rVV10, with Bader's analysis of the density", "program": "our DFT code", "known_error": "In our tests on over 100 crystals, our DFT code's and VASP's mean charges of an element differed by 0.01 e in the median, and by about 0.3 e at most, in perchlorates, where our DFT code's match a calculation with all the electrons."}, "notes": ["A Bader charge is not an oxidation state: in a salt it's usually smaller, and in an alloy it also counts how the atoms share the space.", "Our own script averages the atoms' charges, and gives any maximum of the density on a bond between two like atoms of a non-metal or metalloid to those atoms.", "The remaining notes are on the crystal's structure and ground state.", "r²SCAN's large moments can open a gap in a chalcogenide or pnictide of Fe, Co or Ni that is really a metal, as FeSe is, though a real gap may also be over twice as wide.", "r²SCAN+rVV10 can choose the wrong magnetic order, or give one to a crystal that really has none."], "caution": "The crystal's structure or ground state is in some doubt; see the notes after the results.", "values": {"mean_charges_e": {"Ag": 0.29, "Ni": 0.4, "V": 1.35, "Se": -0.58}, "mean_basin_volumes_Å3": {"Ag": 23.0, "Ni": 13.7, "V": 10.7, "Se": 32.6}}, "structure": {"cell": {"a": 6.012, "c": 5.58}, "sites": [["Ag", "2e", 0.5, 0, 0], ["Ni", "1b", 0.5, 0.5, 0.5], ["V", "1d", 0.5, 0.5, 0], ["Se", "4n", 0.2782, 0.2782, 0.2603]], "relaxed_in": "r²SCAN+rVV10", "starting_structure": "a calculated one from the Open Quantum Materials Database"}, "ground_state": {"method": "r²SCAN+rVV10", "program": "our DFT code", "energy_above_hull_meV_per_atom": 85, "magnetic_order": "antiferromagnetic"}, "notes_on_the_results": {"notes": ["The remaining notes are on the crystal's structure and ground state.", "In its magnetic order, a distortion shifts atoms by up to 0.08 Å, which is averaged out in the structure that is given."]}, "run_times": {"this_property": ["Our DFT code, r²SCAN+rVV10 single point with Bader charges (32 atoms, 108 k-points, spin-polarised): 4.6 min on 16 vCPUs (AMD EPYC)."]}}